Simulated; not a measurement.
{"formula": "Rh2CrGa", "space_group": "I4/mmm", "property": "orbital make-up of the electronic states", "method": {"name": "r²SCAN, with Löwdin's projections of the states", "program": "our DFT code", "known_error": "In our tests on 61 crystals, our DFT code and VASP agreed within 0.05 eV on a centre and 1 point on a share nine times in ten, but another choice of orbitals often changes a share by 10 to 60% of itself, and typically moves a centre by 0.1 eV, or by 0.3 for an early metal's d and 0.7 for a metal's p."}, "notes": ["Our DFT code projects the states on free atoms' orbitals, made orthogonal by Löwdin's method, and our own script averages over energy, so counts and shares are approximate.", "A shell's centre is the mean energy of the middle 80% of its filled states, over all its element's atoms, and its marks are the means around their 10% and 90% points. Its count includes its share of the bonds, so a formally empty shell has one too.", "Energies are from the Fermi level, and states are counted down to −12 eV, or −17 for Cr 3d, Ga 4s and Ga 4p. A shell may have gaps between its marks, so its centre is a mean and needn't be a level. Weight in a distant band can pull a mark far out, and the centre too.", "Densities of states are of both spins, and are converged to about 5%, except beside narrow peaks and in dips. Those at the Fermi level are averaged over about 0.1 eV, so beside a steep edge they take in its tail.", "The rest of the states lies in shells that aren't named, such as most elements' outer s, or in no orbital, as between the atoms. Most metals' empty p shells aren't projected on, so their neighbours' counts and shares take in part of that weight.", "The remaining notes are on the crystal's structure and ground state.", "r²SCAN can give a metal moments that are too large, or that the real one lacks, and can choose the wrong order."], "structure": {"cell": {"a": 4.076, "c": 6.538}, "sites": [["Rh", "4d", 0, 0.5, 0.25], ["Cr", "2a", 0, 0, 0], ["Ga", "2b", 0, 0, 0.5]], "relaxed_in": "r²SCAN", "starting_structure": "a calculated one from the Open Quantum Materials Database"}, "values": {"filled_shells": {"Rh 4d": {"electrons_per_atom": 8.3, "centre_eV": -2.9, "lower_mark_eV": -4.9, "upper_mark_eV": -1.1}, "Cr 3d": {"electrons_per_atom": 4.8, "centre_eV": -2.15, "lower_mark_eV": -4.7, "upper_mark_eV": -0.6}, "Ga 4s": {"electrons_per_atom": 1.2, "centre_eV": -7.23, "lower_mark_eV": -8.9, "upper_mark_eV": -1.5}, "Ga 4p": {"electrons_per_atom": 2.3, "centre_eV": -3.88, "lower_mark_eV": -5.8, "upper_mark_eV": -1.0}}, "states_at_the_fermi_level_per_eV_per_atom": 0.42, "mean_states_per_eV_per_atom_in_ranges_from_the_fermi_level": {"−1.5 to 0 eV": 0.91, "−0.3 to 0 eV": 0.5, "0 to 0.3 eV": 0.45, "0 to 1.5 eV": 0.52}, "shares_at_the_fermi_level_percent": {"Rh 4d": 49, "Cr 3d": 40, "Ga 4p": 7, "the rest": 4}, "states_at_the_fermi_level_per_eV_per_atom_of_its_element": {"Rh 4d": 0.41, "Cr 3d": 0.66, "Ga 4s": 0.007, "Ga 4p": 0.12}}, "ground_state": {"method": "r²SCAN", "program": "our DFT code", "energy_above_hull_meV_per_atom": 0, "magnetic_order": "antiferromagnetic"}, "notes_on_the_results": {"notes": ["Within 1.5 eV of the Fermi level the density of states, per eV and atom and averaged over about 0.1 eV, is highest (1.64) at −0.80 eV. Within 1.5 eV of the Fermi level it is lowest (0.40) at +0.05 eV."]}, "run_times": {"this_property": ["Our DFT code, r²SCAN single point with density of states (8 atoms, 10×10×10 k-mesh, 19×19×19 k-mesh for the density of states, spin-polarised): 1.8 min on 16 vCPUs (AMD EPYC)."]}}